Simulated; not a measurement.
{"formula": "Sr3Au4Sn2", "space_group": "C2/m", "property": "relaxed structure and formation energy", "method": {"name": "r²SCAN", "program": "dft", "known_error": "On alloys and other crystals with few anions or none in our tests, it missed measured formation enthalpies by 0.05 eV per atom and volumes by 1.5% on average. Its competing phases and elements may have used any of our builds. Put on one zero, their energies agreed within 0.13 meV per atom in nine of ten, but about one magnetic run in fifty ended in another state."}, "notes": ["A learned potential took the relaxation's first steps, and DFT finished it. No distortion of lower symmetry was looked for, except any that an order of spins or orbitals brings, so the crystal may be unstable against one.", "The values with spin–orbit coupling rest on a further run, with no atom moved. All the others leave it out.", "The hull is built from a list of measured and predicted phases of these elements, in the same method. Most of those were relaxed by a learned potential and then loosely by DFT, which in a few left the potential's cell as it was.", "In our tests the cohesive energies of 22 transition metals missed by 0.4 eV per atom on average, and a compound carries its elements' errors in proportion.", "The states at the Fermi level are averaged over about 0.1 eV.", "A label such as Sr1 counts that element's sites, in the structure's order.", "The formation energy is relative to fcc Sr (ferromagnetic in r²SCAN, unlike the real metal; the moments lower that metal by about 8 meV per Sr atom), fcc Au and grey Sn.", "Our list of phases has no other structure of this formula, so none was compared.", "r²SCAN puts grey tin, the reference for Sn, about 0.1 eV per atom too far below white tin, the metal (against the real difference in Mehl et al., arXiv:2010.07168). So a metal's formation energy can be about 0.1 eV too high for each Sn atom, as our fit to measured intermetallics also finds, with a wide scatter. That changes its energy above the hull only where elemental Sn is a competing phase."], "values": {"formation_energy_eV_per_atom": -0.761, "energy_above_hull_meV_per_atom": 46, "cohesive_energy_eV_per_atom": 3.61, "band_gap_eV": 0.0, "states_at_fermi_level_per_eV_per_atom": 0.47, "unenhanced_sommerfeld_coefficient_mJ_per_K2_per_mol_of_atoms": 1.1, "density_g_per_cm3": 9.0, "volume_Å3_per_atom": 26.41, "magnetic_order": "none", "formation_energy_with_spin_orbit_eV_per_atom": -0.767, "band_gap_with_spin_orbit_eV": 0.0, "states_at_fermi_level_with_spin_orbit_per_eV_per_atom": 0.45, "dimensions_of_bonding": 3, "is_polar": false, "nearest_neighbours_Å": {"Au–Sn": 2.76, "Sr–Au": 3.2}, "neighbours": {"Sr1": "8 Au (4 at 3.38, 2 at 3.54 and 2 at 3.67 Å) and 4 Sn at 3.75 Å", "Sr2": "8 Au at 3.20 to 3.76 Å, 4 Sn (1 at 3.40, 2 at 3.42 and 1 at 3.52 Å) and 1 Sr at 3.78 Å", "Au1": "3 Sn (2 at 2.76 and 1 at 2.95 Å), 1 Au at 2.97 Å and 6 Sr at 3.34 to 3.76 Å", "Au2": "1 Sn at 2.80 Å, 2 Au at 2.84 Å and 6 Sr at 3.20 to 3.54 Å", "Sn": "4 Au (2 at 2.76, 1 at 2.80 and 1 at 2.95 Å) and 6 Sr at 3.40 to 3.75 Å"}, "shortest_distances_of_other_pairs_Å": {"Sn–Sn": 3.88}, "lowest_mixture_of_other_formulas": [{"formula": "SrAuSn", "space_group": "Pnma", "share_of_atoms": 0.667, "formation_energy_eV_per_atom": -0.815, "structure_is_from": "the Materials Project"}, {"formula": "SrAu2", "space_group": "Imma", "share_of_atoms": 0.333, "formation_energy_eV_per_atom": -0.793, "structure_is_from": "the Materials Project"}], "energy_above_that_mixture_meV_per_atom": 46}, "structure": {"cell": {"a": 11.71, "b": 4.726, "c": 9.301, "beta": 112.52}, "sites": [["Sr", "2a", 0, 0, 0], ["Sr", "4i", 0.3644, 0, 0.3064], ["Au", "4i", 0.0903, 0, 0.4235], ["Au", "4i", 0.279, 0, 0.9359], ["Sn", "4i", 0.3394, 0, 0.6719]], "relaxed_in": "r²SCAN", "before_relaxation": {"source": "a calculated one from the Alexandria database", "space_group": "C2/m", "cell": {"a": 11.789, "b": 4.781, "c": 9.362, "beta": 112.85}, "sites": [["Sr", "2a", 0, 0, 0], ["Sr", "4i", 0.3633, 0, 0.3068], ["Au", "4i", 0.0883, 0, 0.4219], ["Au", "4i", 0.2791, 0, 0.9358], ["Sn", "4i", 0.3404, 0, 0.672]]}}, "notes_on_the_results": {"notes": ["The relaxed crystal is itself among the listed phases, one from Alexandria.", "No lower state came from starting with parallel spins."]}, "run_times": {"relaxation_and_ground_state": ["The learned potential PET-MAD, first guess at the structure, which DFT may not use (9 atoms): 12 s on 4 vCPUs (AMD EPYC).", "r²SCAN single point, 2 runs (9 atoms): 14 s (144 k-points, light settings) and 20 s (50 k-points, spin-polarised) on 4 vCPUs (AMD EPYC).", "r²SCAN single point, 3 runs (9 atoms): from 8 s (144 k-points, spin-polarised, light settings) to 16 s (480 k-points) on 16 vCPUs (AMD EPYC), summing to 36 s.", "r²SCAN relaxation (9 atoms, 192 k-points, 5 steps): 13 s on 16 vCPUs (AMD EPYC).", "r²SCAN single point with band energies (9 atoms, 240 k-points, bands at 282 k-points): 23 s on 16 vCPUs (AMD EPYC).", "r²SCAN single point with density of states (9 atoms, 100 k-points, 800-point k-mesh for the density of states): 19 s on 16 vCPUs (AMD EPYC).", "r²SCAN+SOC single point with density of states (9 atoms, 100 k-points, 800-point k-mesh for the density of states): 40 s on 16 vCPUs (AMD EPYC).", "Together these used 38 vCPU-minutes."]}}